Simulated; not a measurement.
{"property": "capture of carriers at a defect's level", "host": "β-Ga₂O₃", "formula": "Ga2O3", "space_group": "C2/m", "defect": "a vacancy of Ga next to an interstitial H", "symbol": "v_Ga–H_i", "level": "(-1/-2)", "lies_on": "site 1 of Ga's 2 kinds (4 O at a mean 1.84 Å in the crystal)", "method": "Every value is calculated by DFT, and not measured, in our plane-wave PAW DFT code. Each is under its method's name: the screened hybrid HSE06; DD-r²SCAN, which is r²SCAN with a share of 1/ε∞ = 0.265 of unscreened exact exchange; the middle-range hybrid HISS; or plain r²SCAN, whose gap is too narrow. The cell has 170 sites, on r²SCAN's lattice, with one mean-value k-point and smooth cutoffs centred on 510 eV (HSE06 and HISS) and 540 eV (DD-r²SCAN and r²SCAN). Each charge's start came from a search of many sites, shapes and spins in r²SCAN and HSE06, on an earlier build. HSE06 relaxed those starts. To find two states that a downhill path joins, one charge's structure is then given the other charge and relaxed. Each method relaxed both states at those spins, and followed each along the line through the minima, with closed shells kept unpolarised. Lower electronic states were searched for at both minima's structures, and not at the other points. The points take a looser SCF tolerance than the default, which moved a test's energy by under 0.2 meV. Where the carrier leaves its orbital on the defect, the difference of the two curves is extended as a straight line. Levels have Kumagai and Oba's correction (Phys. Rev. B 89, 195205), and count from that method's own band edges. The ions beyond the cell are added, as a second vibration that a point charge displaces, to the relaxation energies, Huang–Rhys factors, light, barriers and cross-sections. Cross-sections follow Alkauskas, Yan and Van de Walle (Phys. Rev. B 90, 075202), on each method's anharmonic curves. All take HSE06's electron–phonon coupling with the bands within 26 meV of the edge, uncorrected for the cell's charge, and a point charge's Sommerfeld factor at HSE06's harmonic mean mass. That analysis is by our own code. There is no spin–orbit coupling, dispersion term, vibrational entropy or narrowing of the gap by vibrations.", "lab_check": {"result": "This kind missed most of the marks that were set before it was compared with measurements. Only its levels passed. The figures are HSE06's, mostly for Si, Ge and GaN, and no gate oxide or silicon nitride was checked.", "levels": "Passed in HSE06 and DD-r²SCAN, and missed in the other two. 55 of 57 were found, and missed by 0.13 eV on average (10% of the gap), and by up to 0.67. DD-r²SCAN's missed by 0.13, HISS's by 0.18 and r²SCAN's by 0.28. Differences within a host missed by 0.14 eV, which is 90% of their mean size, though those over 0.2 eV had the right sign in 93% of pairs. The only three in oxides (Ga₂O₃ and ZnO) were all about 0.4 eV too shallow (34 to 71% of their depth). HSE06's gaps of GaN and AlN are 8% too narrow, and the other hybrids' 5 to 16% too wide. Oxides' gaps may be further off.", "relaxation_energies": "Missed. 20 were too large by 0.17 eV on average (53% of the measured mean), as an offset and not a factor, and the other hybrids' were larger still. In GaN about 0.07 eV of that comes from how the measured ones are defined. Changes within a host were good to 28%, and those over 0.1 eV had the right sign in 96% of pairs. Ten phonon energies were 37% too low, largely as they leave out the ions beyond the cell.", "light": "Missed. All 16 energies were too low, by 0.45 eV on average (17%; DD-r²SCAN's missed by 12% and HISS's by 11%) and by up to 1.3 in ZnO, though changes over 0.2 eV within a host all had the right sign. Ten widths in GaN were within 11% on average, but their order was unreliable.", "cross_sections": "Missed badly. 30 of 44 got a value. The 16 that release under three times their relaxation energy were off by a median factor of 10, and by up to 10⁵. The other 14 were off by a median factor of about 6,000, and by up to 10¹⁰ or more, nearly all too low, as were all 7 at attractive centres.", "barriers": "Missed. The cross-sections' own had a value for only 11, which missed by 0.02 eV on average, or as much as their size. Of the 16 classical barriers on the curves, 8 were under 0.1 eV, and the rest were 0.12 to 2.3 eV. So a high barrier or a small cross-section here doesn't show that the real capture is slow."}, "known_error": "A random sample, of 69 levels of 25 defects, was repeated in HSE06 in a cell about twice as large, at one k-point. In gaps over 2 eV the levels moved by 0.3% of the gap on average, the relaxation energies by 1.5% of their mean and the barriers by 5% of theirs. In narrower gaps those were 1.3%, 7% and 27%, the last mostly in a few cases. Cross-sections typically moved under twofold, but at worst by over 10⁵ (in Ge). By the later, fuller set of those repeats, about one in nine distances between the minima, and one in seven Huang–Rhys factors, moved by 10% or more. Searching 26 crossings in all coordinates changed their barriers by about 20% of their mean, and lowered 5 by over 0.1 eV. In a small cell, VASP's HSE06 repeated 172 sums of the two relaxation energies to 0.3% of their mean in the wider gaps, and to 0.5% in the narrower. In one more it ended in another electronic state, and was 55% higher. A barrier that rests on an extended curve is rough. Searching 61 defects again, with three times the random moves, found a lower state at 7 of their 183 stable charges (4%).", "definitions": "Q is the mass-weighted distance along the straight line from the higher charge's minimum (x = 0) to the lower's (x = 1). A charge's relaxation energy is its energy at the other's structure above its own minimum. Its phonon energy is from the cell's curvature along Q about that minimum, and its Huang–Rhys factor counts the phonons in its relaxation. A barrier on the curves is the least classical energy at which the two states meet, with the carrier at its band's edge. Tunnelling or a crossing off the line can make a real activation energy far lower, and a repulsive centre's field adds to it. Marcus's is (released − λ)²/4λ, for the mean relaxation energy λ, where the two are within twofold. A capture is inverted if it releases more than the final charge's relaxation energy. Light's energies are vertical ones, between the level and that band's edge. They're given where they lie in the gap and both charges keep the carrier on the defect, and don't show that it glows. A width is at half height, for a Gaussian. It takes one vibration along the line for all those in the cell, and so is narrower than they would give wherever soft and stiff ones both take part. A cross-section is for direct capture by many phonons alone, into one final structure, and is the coefficient over √(3kT/m), with the density-of-states mass. It leaves out capture through excited or hydrogen-like states, other vibrations, Auger capture and light, so a real one can be far larger. The carrier is taken to be in its band, though many oxides trap holes by themselves. A host's atom between the sites, with an empty site beside it, has sometimes just swung aside by about 1 Å, with its bonds whole. A small v is a vacancy.", "notes_with_values_in_HSE06_unless_they_name_another_method": ["In this host HSE06 traps a hole with no defect, about 0.24 eV from its band's edge. So a defect binds one only by as much as its level is deeper than that.", "Some of these results are doubtful; see the notes after them."], "band_gap_eV": {"HSE06": 4.21, "DD-r²SCAN": 5.54, "HISS": 5.39, "r²SCAN": 3.02}, "level_above_valence_band_eV": {"HSE06": 1.53, "DD-r²SCAN": 2.33, "HISS": 2.16, "r²SCAN": 0.77}, "distance_between_the_minima_u½Å": {"HSE06": 2.47, "DD-r²SCAN": 2.57, "HISS": 2.66, "r²SCAN": 2.07}, "longest_move_of_an_atom_Å": {"HSE06": 0.14, "DD-r²SCAN": 0.15, "HISS": 0.15, "r²SCAN": 0.12}, "part_of_each_relaxation_energy_from_ions_beyond_the_cell_eV": 0.3, "states": [{"charge": -1, "net_spin_μB": 1, "structure_in_HSE06": "One Ga lies between the sites, with 6 O at 1.87 to 2.19 Å. One Ga lies between the sites, with 6 O at 1.94 to 2.03 Å. One H lies between the sites, with 1 O at 0.97 Å. A 4-fold site of Ga is empty, 1.59 Å from the Ga, 4.51 Å from the Ga and 6.77 Å from the H. A 4-fold site of Ga is empty, 2.04 Å from the Ga, 1.82 Å from the Ga and 4.53 Å from the H. A 4-fold site of Ga is empty, 4.69 Å from the Ga, 1.79 Å from the Ga and 0.99 Å from the H.", "relaxation_is_a_rough_one_from_an_extended_curve_in": "r²SCAN", "relaxation_energy_eV": {"HSE06": 1.09, "DD-r²SCAN": 1.35, "HISS": 1.43, "r²SCAN": 0.61}, "phonon_energy_meV": {"HSE06": 35, "DD-r²SCAN": 36, "HISS": 36, "r²SCAN": 30}, "Huang_Rhys_factor": {"HSE06": 26.0, "DD-r²SCAN": 33.0, "HISS": 35.0, "r²SCAN": 14.0}}, {"charge": -2, "net_spin_μB": 0, "structure_in_HSE06": "One Ga lies between the sites, with 6 O at 1.86 to 2.23 Å. One Ga lies between the sites, with 6 O at 1.94 to 2.03 Å. One H lies between the sites, with 1 O at 0.97 Å. A 4-fold site of Ga is empty, 1.54 Å from the Ga, 4.50 Å from the Ga and 6.77 Å from the H. A 4-fold site of Ga is empty, 2.09 Å from the Ga, 1.81 Å from the Ga and 4.53 Å from the H. A 4-fold site of Ga is empty, 4.73 Å from the Ga, 1.80 Å from the Ga and 0.99 Å from the H.", "relaxation_energy_eV": {"HSE06": 1.35, "DD-r²SCAN": 1.47, "HISS": 1.53, "r²SCAN": 1.05}, "phonon_energy_meV": {"HSE06": 40, "DD-r²SCAN": 40, "HISS": 40, "r²SCAN": 40}, "Huang_Rhys_factor": {"HSE06": 30.0, "DD-r²SCAN": 33.0, "HISS": 34.0, "r²SCAN": 23.0}}], "electron_capture": {"reaction": "v_Ga–H_i(-1) + e⁻ → v_Ga–H_i(-2)", "centre": "repulsive", "energy_released_eV": {"HSE06": 2.68, "DD-r²SCAN": 3.21, "HISS": 3.23, "r²SCAN": 2.25}, "Marcus's_barrier_eV": {"HSE06": 0.43, "DD-r²SCAN": 0.58, "HISS": 0.52, "r²SCAN": 0.61}, "emitted_light_eV": {"HSE06": 1.32, "DD-r²SCAN": 1.74, "HISS": 1.7, "r²SCAN": 1.2}, "its_width_at_0_K_eV": {"HSE06": 0.59, "DD-r²SCAN": 0.61, "HISS": 0.62, "r²SCAN": 0.57}, "absorbed_light_that_frees_the_carrier_eV": {"HSE06": 3.77, "DD-r²SCAN": 4.56, "HISS": 4.67}, "direct_multiphonon_cross_section_at_300_K_cm²": {"HSE06": 1.6e-20, "DD-r²SCAN": 1.8e-22, "HISS": 4.1e-22, "r²SCAN": 4.4e-20}, "its_range_among_the_hybrids_in_decades": 1.9, "in_HSE06": {"coupling_eV_per_u½Å": 0.045, "coupling_taken_at": "v_Ga–H_i(-1)", "Sommerfeld_factor_at_300_K": 0.029, "coefficient_at_300_K_cm³_per_s": 3.5e-13, "cross_section_cm²": {"150 K": 7.5e-22, "450 K": 1.3e-19}, "its_activation_energy_near_300_K_eV": 0.13}}, "hole_capture": {"reaction": "v_Ga–H_i(-2) + h⁺ → v_Ga–H_i(-1)", "centre": "attractive", "energy_released_eV": {"HSE06": 1.53, "DD-r²SCAN": 2.33, "HISS": 2.16, "r²SCAN": 0.77}, "barrier_rests_on_an_extended_curve_in": "HSE06, DD-r²SCAN, HISS and r²SCAN", "barrier_on_the_curves_eV": {"HSE06": 0.04, "r²SCAN": 0.01}, "Marcus's_barrier_eV": {"HSE06": 0.02, "DD-r²SCAN": 0.15, "HISS": 0.08, "r²SCAN": 0.0}, "emitted_light_eV": {"HSE06": 0.44, "DD-r²SCAN": 0.98, "HISS": 0.72}, "its_width_at_0_K_eV": {"DD-r²SCAN": 0.56}, "absorbed_light_that_frees_the_carrier_eV": {"HSE06": 2.88, "DD-r²SCAN": 3.8, "HISS": 3.69, "r²SCAN": 1.82}, "doubts_on_the_cross_section": "A value over 1.1e-14 cm² passes what s-wave scattering allows at 300 K, so it only shows that the capture is very fast.", "direct_multiphonon_cross_section_at_300_K_cm²": {"HSE06": 4.8e-14, "DD-r²SCAN": 6.7e-16, "HISS": 8.4e-15, "r²SCAN": 7.9e-14}, "its_range_among_the_hybrids_in_decades": 1.9, "in_HSE06": {"coupling_eV_per_u½Å": 0.0087, "coupling_taken_at": "v_Ga–H_i(-1)", "Sommerfeld_factor_at_300_K": 56.0, "coefficient_at_300_K_cm³_per_s": 2.9e-07, "cross_section_cm²": {"150 K": 8.2e-14, "450 K": 3.6e-14}, "its_activation_energy_near_300_K_eV": -0.02}}, "agreement_between_methods": {"the_level_lies": {"in the gap's lower half": "HSE06, DD-r²SCAN, HISS and r²SCAN"}, "the_lower_barrier_on_the_curves_is": {"the hole's": "HSE06, DD-r²SCAN, HISS and r²SCAN"}, "the_electron's_capture_is": {"inverted": "HSE06, DD-r²SCAN, HISS and r²SCAN"}, "the_hole's_capture_is": {"inverted": "HSE06, DD-r²SCAN, HISS and r²SCAN"}, "range_of_λ_among_the_hybrids_as_percent_of_its_mean": 19}, "atoms_in_HSE06": {"orbital_that_takes_the_carrier": "By Löwdin's projections at x = 0.5 and one k-point, which can make like atoms differ, it has 72% on O12 (mostly p), 5% on O14 (mostly p) and 5% on O13 (mostly p), and 3% on the half of the atoms that is furthest from the defect.", "bonds_and_near_distances_that_change_most_Å_from_-1_to_-2": ["O12–Ga5 2.074 → 1.931", "O12–Ga4 2.061 → 1.925", "Ga3–O12 2.011 → 1.882", "Ga3–O15 1.924 → 2.006", "O17–Ga5 1.913 → 1.988", "Ga4–O16 1.911 → 1.980", "O8–O7 2.969 → 3.024", "O7–O12 3.123 → 3.162", "O8–O12 3.133 → 3.168"], "shortest_distances_between_a_vacancy's_neighbours_Å": ["O–O 2.74 → 2.76 (3.04 in the perfect crystal)", "O–O 2.86 → 2.86 (3.04 in the perfect crystal)", "O–O 2.89 → 2.88 (2.95 in the perfect crystal)", "O–O 2.89 → 2.89 (2.95 in the perfect crystal)", "O–O 2.89 → 2.91 (2.95 in the perfect crystal)", "O–O 2.90 → 2.92 (2.95 in the perfect crystal)"], "columns": "atom | place at x = 0, in Å from the defect's middle | move to x = 1, in Å | moments at x = 0 and 1, in μB | Bader charges likewise", "nearest_atoms": ["Ga1 | 0.60 0.00 -0.74 | 0.00 0.00 0.01 | 0.00 0.00 | 2.05 2.05", "H1 | -0.09 0.03 -3.37 | -0.01 0.01 0.00 | 0.00 0.00 | 0.62 0.62", "Ga2 | -0.22 -0.02 2.30 | -0.03 0.00 0.04 | 0.00 0.00 | 2.01 2.01", "O1 | -0.55 0.01 -4.22 | -0.01 0.01 0.00 | 0.00 0.00 | -1.30 -1.30", "O2 | 0.24 1.36 0.67 | 0.00 0.01 0.00 | 0.00 0.00 | -1.35 -1.35", "O3 | 0.24 -1.38 0.67 | 0.00 0.00 0.00 | 0.00 0.00 | -1.35 -1.35", "O4 | -1.92 -0.01 1.53 | 0.00 0.01 -0.01 | 0.01 0.00 | -1.33 -1.33", "O5 | 0.93 -1.43 -2.00 | -0.01 0.00 0.01 | 0.00 0.00 | -1.35 -1.35", "O6 | 0.92 1.43 -2.02 | 0.00 0.00 0.01 | 0.00 0.00 | -1.35 -1.35", "O7 | -0.42 1.47 3.51 | 0.02 0.03 -0.01 | 0.01 0.00 | -1.34 -1.34", "O8 | -0.42 -1.50 3.51 | 0.02 -0.02 -0.01 | 0.01 0.00 | -1.34 -1.34", "O9 | 1.62 -0.01 2.80 | -0.01 0.00 0.00 | 0.00 0.00 | -1.33 -1.33", "O10 | -1.41 -0.01 -1.00 | 0.00 0.00 -0.01 | 0.00 0.00 | -1.37 -1.37", "O11 | 2.60 0.00 -0.52 | -0.01 0.00 0.01 | 0.00 0.00 | -1.36 -1.36", "O12 | -2.92 -0.01 4.67 | 0.00 0.00 0.02 | 0.81 0.00 | -0.78 -1.31", "Ga3 | -4.74 -0.01 3.80 | 0.14 0.00 0.03 | 0.01 0.00 | 2.05 2.04", "Ga4 | -2.98 1.57 6.00 | -0.02 -0.11 -0.07 | 0.01 0.00 | 2.04 2.04", "Ga5 | -2.98 -1.60 6.00 | -0.02 0.12 -0.07 | 0.01 0.00 | 2.04 2.04", "O13 | -4.86 -1.52 5.25 | -0.05 -0.08 0.00 | 0.04 0.00 | -1.33 -1.36", "O14 | -3.30 -0.01 7.11 | -0.05 0.00 0.08 | 0.04 0.00 | -1.32 -1.35", "O15 | -6.64 0.00 3.54 | 0.06 0.00 0.01 | 0.00 0.00 | -1.34 -1.34", "O16 | -3.33 3.06 7.14 | 0.02 -0.04 -0.03 | 0.00 0.00 | -1.34 -1.34", "O17 | -3.31 -3.10 7.13 | 0.01 0.05 -0.03 | 0.00 0.00 | -1.34 -1.34"]}, "curves_in_HSE06": {"columns": "x | Q in u½Å | the cell's energy in eV above its own minimum, of v_Ga–H_i(-1) | of v_Ga–H_i(-2). Brackets mark a point that the curve leaves out, as one charge's electrons are changing their state there or before it, and a dash one that wasn't obtained.", "points": ["-1.72 | -4.25 | 2.594 | 6.620", "-1.25 | -3.10 | 1.395 | 4.791", "-0.82 | -2.02 | 0.597 | 3.243", "-0.39 | -0.97 | 0.140 | 1.985", "0.00 | 0.00 | 0.000 | 1.058", "0.25 | 0.62 | 0.056 | 0.608", "0.50 | 1.24 | 0.223 | 0.277", "0.75 | 1.85 | 0.487 | 0.071", "1.00 | 2.47 | (0.795) | 0.000", "1.35 | 3.35 | (1.153) | 0.150", "1.70 | 4.21 | – | 0.614", "2.05 | 5.06 | – | 1.415", "2.40 | 5.93 | – | 2.619"]}, "host_crystal": {"primitive_cell_Å": ["0.0000 3.0398 0.0000", "-1.3888 0.0000 5.6410", "6.1283 -1.5199 0.0022"], "supercell_matrix": [[-2, -2, -1], [-4, 1, 0], [1, -1, -2]], "nearest_image_Å": 12.6, "means_over_directions_in_r²SCAN": {"optical_permittivity": 3.78, "static_permittivity": 11.0, "mean_longitudinal_optical_phonon_meV": 80}, "masses_of_one_band_and_valley_in_HSE06": {"electron": {"density_of_states": 0.27, "harmonic_mean": 0.27}, "hole": {"density_of_states": 3.7, "harmonic_mean": 3.6}}}, "notes_on_the_results": {"notes_with_values_in_HSE06_unless_they_name_another_method": ["This v_Ga–H_i(-1) lies 0.61 eV above the lowest that was found at that charge, and so is metastable. The level between the two charges' lowest states is at 2.14 eV from the valence band's edge.", "In HSE06 the carrier changes its orbital on the defect between the minima. The curves keep to one orbital, so barriers beyond that change are less sure."]}, "run_times": ["HSE06 relaxation and search for lower electronic states in our DFT code, 4 runs (170 atoms): 22 to 36 s each on one H100.", "HSE06 in our DFT code: both charges' relaxations, the points of both curves, and the searches for lower electronic states (170 atoms): 197 s on one H100.", "HSE06 relaxation of the perfect supercell, and band edges in the primitive cell, in our DFT code (170 atoms): 19 s on one H200.", "HSE06 electron–phonon couplings with the band edges in our DFT code (170 atoms): 177 s on one H100.", "DD-r²SCAN in our DFT code: both charges' relaxations, the points of both curves, and the searches for lower electronic states (170 atoms): 253 s on one H100.", "DD-r²SCAN relaxation of the perfect supercell, and band edges in the primitive cell, in our DFT code (170 atoms): 17 s on one H200.", "HISS in our DFT code: both charges' relaxations, the points of both curves, and the searches for lower electronic states (170 atoms): 250 s on one H100.", "HISS relaxation of the perfect supercell, and band edges in the primitive cell, in our DFT code (170 atoms): 51 s on one H200.", "r²SCAN in our DFT code: both charges' relaxations, the points of both curves, and the searches for lower electronic states (170 atoms): 1,038 s on 32 vCPUs (AMD EPYC 9755).", "r²SCAN relaxation of the perfect supercell, and band edges in the primitive cell, in our DFT code (170 atoms): 20 s on 32 vCPUs (AMD EPYC)."]}